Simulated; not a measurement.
{"formula": "Cs2AgCaBr5", "space_group": "Cmc2_1", "property": "refractive index and optical absorption", "method": {"name": "r²SCAN+rVV10 by independent particles, moved to HSE06's gap, without excitons, local fields, phonons or spin–orbit coupling", "program": "dft", "known_error": "In our tests on 54 crystals with direct gaps over 1.2 eV, it missed the refractive index measured below the gap by 3% on average, while Abbe numbers were about a quarter too high, and absorption near the edge was often only half the measured."}, "notes": ["The onsets rest on HSE06's gap, which is too narrow in such halides, and leave out excitons, which lower a real edge and so take back part of that error. In our tests on five, that gap lay from 1.5 eV under the measured edge of absorption to 0.3 above it.", "The remaining notes are on the crystal's structure and ground state.", "r²SCAN+rVV10 puts Cu's and Ag's filled d levels too high, so such a compound's gap is typically 1 to 2 eV too narrow, and can close."], "values": {"refractive_index_at_long_wavelengths": 1.76, "electronic_permittivity": 3.09, "refractive_index_at_589_nm": 1.79, "refractive_index_at_589_nm_by_polarisation": {"along a": 1.8, "along b": 1.78, "along c": 1.79}, "birefringence_at_long_wavelengths": 0.019, "birefringence_at_589_nm": 0.023, "abbe_number": 33, "onset_of_direct_absorption_at_1_per_μm_eV": 4.25, "onset_above_band_gap_eV": 0.07, "onset_of_direct_absorption_at_10_per_μm_eV": 6.19, "direct_absorption_at_589_nm_per_μm": 0, "efficiency_of_an_ideal_solar_cell_0.5_μm_thick_by_direct_absorption_percent": 0.0}, "structure": {"cell": {"a": 4.457, "b": 20.186, "c": 14.309}, "sites": [["Cs", "4a", 0, 0.113, 0], ["Cs", "4a", 0, 0.1319, 0.3741], ["Ag", "4a", 0, 0.4502, 0.2391], ["Ca", "4a", 0, 0.2017, 0.6727], ["Br", "4a", 0, 0.0587, 0.6358], ["Br", "4a", 0, 0.2904, 0.0406], ["Br", "4a", 0, 0.3108, 0.309], ["Br", "4a", 0, 0.3416, 0.6846], ["Br", "4a", 0, 0.5022, 0.4047]], "relaxed_in": "r²SCAN+rVV10", "starting_structure": "a calculated one from the Alexandria database"}, "ground_state": {"method": "r²SCAN+rVV10", "program": "dft", "energy_above_hull_meV_per_atom": 26, "magnetic_order": "none"}, "notes_on_the_results": {"notes": ["Every transition is moved up by 0.87 eV, which makes the least direct gap 4.18 eV, as in HSE06. That is also its band gap.", "The transition across r²SCAN+rVV10's least direct gap, at Γ, is allowed: its Kane energy 2|p|²/m is 1.38 eV, as a mean over polarisations (4.1 along a, 0.00 along b and 0.00 along c).", "Some polarisation reaches 1 per μm at 4.19 eV, and at 4.71 eV all of them do, a spread of 0.52 eV. By axis, it is first reached at 4.19 eV along a, 4.71 eV along b and 4.36 eV along c.", "Up to 11 eV, the mean ε₂, smoothed by 0.1 eV, has a peak of 4.9 at 8.7 eV."]}, "run_times": {"this_property": ["HSE06 single point with band energies (18 atoms, 10 k-points, bands at 2 k-points): 20 s on 16 vCPUs (AMD EPYC).", "r²SCAN+rVV10 single point with independent-particle optics (18 atoms, 40 k-points, 20-point k-mesh for the optics, 201 bands, k·p interpolation between the k-points): 2.1 min on 4 vCPUs (Intel Xeon).", "r²SCAN+rVV10 single point with independent-particle optics (18 atoms, 40 k-points, 1 k-point for the optics, 54 empty bands): 86 s on 4 vCPUs (Intel Xeon).", "Together these used 20 vCPU-minutes."]}}